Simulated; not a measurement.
{"title": "Selective deposition: binding and first reactions of Ru(dmpd)₂ [bis(2,4-dimethylpentadienyl)ruthenium] on Cu₂O(100) with 5.6 bridging OH per nm² (a model of copper's native oxide)", "notation": "A star marks what is bound to the surface. dmpd is 2,4-dimethylpentadienyl.", "series": [{"series": "Selective deposition: Ru(dmpd)₂ [bis(2,4-dimethylpentadienyl)ruthenium] on each surface", "what_changes": "the surface"}, {"series": "Selective deposition: each precursor on Cu₂O(100) with 5.6 bridging OH per nm² (a model of copper's native oxide)", "what_changes": "the precursor"}], "method": {"slab": "The slab was cut from the bulk crystal, with 4 planes of Cu, and an H on each outer O of both sides, so that every Cu is Cu(I) with two bonds. The whole slab was relaxed, and its lower half then held. Three anneals of 1.5 ps from 550 K in r²SCAN+rVV10 found no lower form. For this record DFT relaxed all but the 56 held atoms of the slab's 120 (Cu₆₄H₁₆O₄₀), in a periodic cell of 11.96 by 11.96 Å at 90° (1.43 nm²) that is 32.5 Å high.", "dft": "Plane-wave PAW DFT, with a cutoff of 540 eV (around which the plane waves fade out), the Γ point alone, Gaussian smearing of 0.01 eV and a dipole correction. Each gas is one molecule in a box, at the same cutoff. Structures were converged on r²SCAN+rVV10's own forces, to 0.03 eV/Å unless a doubt says otherwise, by our optimiser, in which a learned potential only chooses the next point. Each energy is then a single point with a search for lower electronic states, magnetic ones included. The values in HSE06-D3(BJ), optB88-vdW and rev-vdW-DF2 are such single points on r²SCAN+rVV10's structures, and not those methods' own minima or saddles. ωB97M-V was run only where r²SCAN+rVV10 gives the slab a gap of over 1.2 eV in all the states concerned.", "search_for_poses": "Poses of the whole molecule were proposed by the learned potential PET-MAD-S 1.6.0 and another learned potential, from 240 starts and by brief heating. DFT relaxed 6 of the lowest. The bound state is the lowest that stayed whole, of those and of the reactions' own starts, and a lower one may exist.", "search_for_reactions": "The sorts of reaction were chosen by rule, from the molecule's groups and the face's sites. Each was searched with the potential PET-MAD (PET-MAD-S 1.6, learned from r²SCAN without spin), with D3(BJ) added, from many docked starts at a few sites of each kind and from the lowest poses, by climbing from half-made bonds and by driving them. A second search with a learned potential proposed further paths. DFT followed the likeliest paths of the likeliest sorts, going by their tops and by how firmly their products are held. A product is its own path's, and a lower one may lie at another site. A saddle has a negative curvature in DFT, and was followed down on both sides. No barrier was searched for between the gas, the bound state and a path's own start. A lower path, or another reaction altogether, may exist.", "warnings": "The optimiser's points go through the program's interface for dynamics, which can warn of a trajectory's energy whenever the search jumps to an unrelated structure. A real change of electronic state at a given structure shows against its single point, and is then listed as a doubt.", "states": "All of these are r²SCAN+rVV10's, unless a key names another method. An atom's number is its place in the cell, and a bonded neighbour is any atom within about 1.3 times the sum of the covalent radii, which at a saddle can be a mere contact. Energies count from the surface before the step, with any arriving gas far away. An imaginary wavenumber is from DFT's curvature along a direction that the optimiser's model gave, so its size is a lower limit. A slab's gap and edges are those of the whole thin slab at its k-points, surface states and underside included, so they aren't the material's own. Where a molecule has no bound empty level, its LUMO is a state of its box. The dipole is the whole cell's, and is positive where its positive end is on top. Lists of vibrations hold the other atoms still, and so can give a smaller imaginary one. Positions are those of the molecule and the atoms that hold it, with the vacuum along +z."}, "known_errors": ["This method's transition states missed our check against measurements: r²SCAN+rVV10 put 18 of 19, mostly of small molecules on silicon and metals, lower against the gas than experiments do, and was off by 0.38 eV on average (76% of their mean size, or 3.7 decades in a rate at 250 °C), and rev-vdW-DF2 by 0.30 eV (59%). A second check judged r²SCAN+rVV10's mean errors by pass marks that we fixed beforehand. Its measurements are mostly of small molecules, and its desorptions mostly of weakly bound ones, near 200 K. The 55 free-energy barriers to desorption from metals were 22% off, mostly too high, which passes, but is no better than guessing one value for all (rev-vdW-DF2 was 30% off, mostly too low, and misses). Without Au and Ag r²SCAN+rVV10's error is 32%, which would miss. The 31 on bare oxides and graphite were 18% off, which passes (rev-vdW-DF2 was 29% off, and misses). The 20 prefactors of desorption were 1.5 decades off, mostly too high, which only just passes, but is no better than guessing one value for all. The 16 free-energy barriers to a first reaction on metals were 26% off, mostly too low, which misses (rev-vdW-DF2 was 26% off, mostly too low, and misses). The 14 free-energy barriers to a layer's decomposition on metals were 51% off, mostly too high, which misses, and is no better than guessing one value for all (rev-vdW-DF2 was 50% off, and misses). The worst was four times too high, in a perfect layer that left its fragments no free site, and 3 more layers gave no value. The 10 chances that a precursor reacts at a collision were 4.2 decades off, too high in 8, which misses, and is no better than guessing one value for all (rev-vdW-DF2 was 4.0 decades off, too high in 8, and misses). About half of those references are our estimates from the dose that saturates a face, whereas the calculation is for its best site. The 12 chances that H₂ or CH₄ reacts at a collision with a metal were 1.6 decades off, too high in 12, which passes (rev-vdW-DF2 was 1.0 decades off, too high in 10, and passes). The 43 full layers' densities were 27% off, which misses. On metals the outcome was right for 42 of 43 molecules that react on heating, and 18 of 27 that leave whole, which misses. Another 5 of its slowest cases hadn't ended. No rate was checked for a precursor of Mo, Ru or Hf, on a native oxide, or for any precursor on a layer.", "In r²SCAN+rVV10, 39 bound states moved by 0.02 eV on average (1% of the binding), and by 0.2 eV at most. The tops of 34 fastest reactions moved by 0.11 eV (11% of the barrier): four were lower by 0.1 to 0.5 eV, and three were higher, the worst by 0.8 and 1.2 eV. Once a slower reaction's top fell by 0.5 eV, which made it the fastest. Both searches share their potentials and their rules for sites, so they can miss the same path.", "Outside the rates, energies are electronic ones, extrapolated to no smearing, with no zero-point, thermal or entropy terms and no spin–orbit coupling. They hold for this slab and coverage, and the slab's size wasn't varied for this case.", "The face is one ideal slab, without steps, defects or impurities other than any that its description names, and it carries one such molecule in each cell.", "These are calculated steps on ideal slabs, and no forecast of whether or where a film grows, even where the methods agree. A rule that we built on such steps called 22 of 50 published cases of selective deposition rightly (44%), where always saying “no selectivity” gets 25."], "doubts": ["A real native oxide is disordered, can have Cu(II) at its top, and has the metal beneath it. This slab has none of those, and no Cu that lacks a bond."], "binding": {"value": {"quantity": "adsorption energy, which is negative where it binds. With its sign turned it's the barrier to desorption, if none lies in the way of adsorption", "eV": {"r²SCAN+rVV10": -1.02, "HSE06-D3(BJ)": -1.12, "optB88-vdW": -1.02, "rev-vdW-DF2": -0.75}, "agreement": "The slab's 4 methods with dispersion agree on the sign, and span 0.37 eV, or 36% of r²SCAN+rVV10's value."}, "relaxed_poses_above_the_lowest_in_r²SCAN+rVV10_eV": "0.00, 0.00, 0.02, 0.03, 0.04, 0.70. These are the relaxations' own energies, before any search for a lower magnetic state.", "held_by": "no bond or hydrogen bond, going by distances", "shortest_distances_Å": {"its H to the face's Cu": 2.56}, "states": {"the surface alone": {"bonded_neighbours_Å": {"Cu82": "O79 1.84, O98 1.85", "Cu93": "O80 1.84, O101 1.85"}, "bader_charges_e": {"Cu82": 0.59, "Cu93": 0.59}, "gap_eV": {"r²SCAN+rVV10": 1.15, "HSE06-D3(BJ)": 2.39}, "band_edges_from_the_vacuum_eV": {"r²SCAN+rVV10": {"highest_filled": -4.16, "lowest_empty": -3.0}, "HSE06-D3(BJ)": {"highest_filled": -4.9, "lowest_empty": -2.51}}, "dipole_e_Å": 0.01}, "the free molecule": {"bonded_neighbours_Å": {"Ru121": "10 C at 2.17 to 2.22", "H139": "C128 1.09", "H147": "C140 1.09"}, "bader_charges_e": {"Ru121": 0.81, "H139": 0.0, "H147": 0.0}, "homo_lumo_gap_eV": {"r²SCAN+rVV10": 3.61, "HSE06-D3(BJ)": 4.72}}, "the bound molecule": {"bonded_neighbours_Å": {"Cu82": "O79 1.84, O98 1.86, Cu90 2.80, Cu58 2.82", "Cu93": "O80 1.84, O101 1.86, Cu85 2.77, Cu61 2.80", "Ru121": "10 C at 2.17 to 2.22", "H139": "C128 1.09", "H147": "C140 1.09"}, "bader_charges_e": {"Cu82": 0.58, "Cu93": 0.59, "Ru121": 0.78, "H139": -0.01, "H147": -0.01, "sum over the atoms from the gas": 0.01}, "gap_eV": {"r²SCAN+rVV10": 1.15, "HSE06-D3(BJ)": 2.39}, "dipole_e_Å": 0.66}}, "vibrations": {"method": "r²SCAN+rVV10, harmonic, with imaginary wavenumbers written as negative", "moving_atoms": "C14H22Ru", "zero_point_energy_less_the_reactants_eV": 0.03, "wavenumbers_per_cm": [3203, 3199, 3182, 3173, 3118, 3117, 3113, 3110, 3108, 3101, 3100, 3098, 3077, 3076, 3075, 3074, 3062, 3056, 3012, 3011, 3011, 3010, 1523, 1520, 1514, 1507, 1492, 1489, 1486, 1483, 1479, 1475, 1473, 1471, 1461, 1456, 1410, 1407, 1393, 1392, 1390, 1387, 1379, 1372, 1301, 1297, 1204, 1202, 1081, 1072, 1048, 1044, 1043, 1039, 1035, 1022, 1011, 1006, 1001, 993, 984, 956, 940, 929, 924, 919, 885, 879, 876, 869, 840, 822, 797, 774, 619, 609, 573, 567, 545, 524, 451, 449, 441, 440, 422, 418, 400, 385, 362, 326, 321, 302, 252, 247, 241, 239, 225, 197, 193, 182, 177, 167, 129, 122, 79, 75, 54, 44, 30, 23, 21]}, "positions_Å": "Cu58 7.47 20.93 11.86; Cu61 10.48 29.91 11.87; O79 6.00 23.88 12.91; O80 8.95 27.00 12.89; Cu82 6.00 22.30 13.85; Cu85 9.03 31.34 13.91; Cu90 6.00 19.50 13.88; Cu93 9.02 28.57 13.85; O98 6.00 20.90 15.09; O101 9.05 29.94 15.11; Ru121 7.73 25.48 18.05; C122 9.68 24.43 17.89; C123 9.57 25.10 19.14; C124 9.66 24.34 20.44; C125 9.31 26.51 19.20; C126 8.91 27.33 18.12; C127 8.41 28.72 18.44; C128 8.83 26.87 16.77; H129 9.72 23.35 17.94; H130 10.28 24.85 17.10; H131 9.31 23.32 20.31; H132 10.70 24.29 20.76; H133 9.08 24.81 21.24; H134 9.21 26.94 20.19; H135 7.68 29.05 17.71; H136 9.25 29.42 18.39; H137 7.98 28.79 19.44; H138 9.67 26.37 16.29; H139 8.33 27.57 16.10; C140 6.48 24.21 16.76; C141 6.53 23.62 18.06; C142 7.05 22.22 18.21; C143 6.23 24.35 19.24; C144 5.99 25.76 19.33; C145 6.02 26.39 20.69; C146 5.81 26.55 18.16; H147 6.89 23.58 15.97; H148 5.64 24.79 16.43; H149 7.83 22.02 17.46; H150 6.24 21.51 18.02; H151 7.46 22.02 19.20; H152 6.41 23.83 20.18; H153 6.37 27.42 20.63; H154 6.65 25.84 21.40; H155 5.00 26.43 21.10; H156 5.14 26.25 17.37; H157 5.81 27.63 18.32"}, "reactions": [{"sort": "exchange of its dmpd with the face's O–H", "equation": "O–H* + Ru(dmpd)₂ → O–Ru(dmpd)* + Hdmpd", "reacting_bonds": {"where_the_path's_search_began": "at an OH bonded to two Cu, with that group's own hydrogen", "bonds_to_form": ["H118–C128", "Ru121–O102"], "bonds_to_break": ["O102–H118"], "bonds_free_to_break_or_stay": ["Ru121–C122", "Ru121–C123", "Ru121–C125", "Ru121–C126", "Ru121–C128"]}, "outcome": "Two saddles were found on the path. The product has a lower form, which DFT relaxed from another start, and the way to it wasn't calculated.", "doubts": ["Some of these results are doubtful; see the notes after them."], "values": [{"quantity": "barrier, from the bound molecule to the highest saddle", "eV": {"r²SCAN+rVV10": 1.11, "HSE06-D3(BJ)": 1.27, "optB88-vdW": 1.07, "rev-vdW-DF2": 1.15}, "agreement": "The slab's 4 methods with dispersion span 0.20 eV, or 18% of r²SCAN+rVV10's value."}, {"quantity": "energy of the highest saddle, from the reactants apart", "eV": {"r²SCAN+rVV10": 0.09, "HSE06-D3(BJ)": 0.15, "optB88-vdW": 0.05, "rev-vdW-DF2": 0.4}, "agreement": "The slab's 4 methods with dispersion agree on the sign, and span 0.35 eV, about a value near zero."}, {"quantity": "reaction energy with all the products on the surface, from the reactants apart", "eV": {"r²SCAN+rVV10": -0.56, "HSE06-D3(BJ)": -0.23, "optB88-vdW": -0.52, "rev-vdW-DF2": -0.16}, "agreement": "The slab's 4 methods with dispersion agree on the sign, and span 0.40 eV, or 71% of r²SCAN+rVV10's value."}, {"quantity": "reaction energy with the by-product in the gas, from the reactants apart", "eV": {"r²SCAN+rVV10": 0.52, "HSE06-D3(BJ)": 0.62, "optB88-vdW": 0.52, "rev-vdW-DF2": 0.74}, "agreement": "The slab's 4 methods with dispersion agree on the sign, and span 0.22 eV, or 42% of r²SCAN+rVV10's value."}, {"quantity": "the same, with the product in its settled form", "eV": {"r²SCAN+rVV10": 0.37, "HSE06-D3(BJ)": 0.53, "optB88-vdW": 0.34, "rev-vdW-DF2": 0.58}, "agreement": "The slab's 4 methods with dispersion agree on the sign, and span 0.24 eV, or 65% of r²SCAN+rVV10's value."}, {"quantity": "desorption energy of the by-product, which includes the surface's relaxation afterwards, with no barrier searched for", "eV": {"r²SCAN+rVV10": 1.07, "HSE06-D3(BJ)": 0.85, "optB88-vdW": 1.04, "rev-vdW-DF2": 0.91}, "agreement": "The slab's 4 methods with dispersion agree on the sign, and span 0.22 eV, or 21% of r²SCAN+rVV10's value."}], "states": [{"state": "the path's start", "is": "a minimum", "energy_eV": -0.99, "lengths_Å": {"H118–C128": 2.48, "Ru121–O102": 3.74, "O102–H118": 0.97, "Ru121–C122": 2.19, "Ru121–C123": 2.18, "Ru121–C125": 2.22, "Ru121–C126": 2.21, "Ru121–C128": 2.19}, "bonded_neighbours_Å": {"O102": "H118 0.97, Cu94 1.83, Cu86 1.85", "H118": "O102 0.97", "Ru121": "10 C at 2.18 to 2.22", "C122": "H130 1.08, H129 1.09, C123 1.42, Ru121 2.19", "C123": "C122 1.42, C125 1.43, C124 1.50, Ru121 2.18", "C125": "H134 1.09, C126 1.42, C123 1.43, Ru121 2.22", "C126": "C125 1.42, C128 1.43, C127 1.50, Ru121 2.21", "C128": "H138 1.08, H139 1.09, C126 1.43, Ru121 2.19"}, "bader_charges_e": {"O102": -1.19, "H118": 0.59, "Ru121": 0.79, "C122": -0.13, "C123": -0.07, "C125": -0.11, "C126": -0.08, "C128": -0.15, "sum over the atoms from the gas": 0.0}, "gap_eV": {"r²SCAN+rVV10": 1.15, "HSE06-D3(BJ)": 2.39}, "dipole_e_Å": 0.53}, {"state": "saddle 1", "is": "a saddle", "energy_eV": 0.09, "lengths_Å": {"H118–C128": 2.09, "Ru121–O102": 2.91, "O102–H118": 0.98, "Ru121–C122": 2.17, "Ru121–C123": 2.15, "Ru121–C125": 2.2, "Ru121–C126": 2.71, "Ru121–C128": 3.21}, "angles_deg": {"O102–H118–C128": 152, "Ru121–C128–H118": 62, "H118–O102–Ru121": 79, "C122–Ru121–O102": 94, "C123–Ru121–O102": 121, "C125–Ru121–O102": 110, "C126–Ru121–O102": 79, "C128–Ru121–O102": 58}, "imaginary_wavenumber_per_cm": 63, "bonded_neighbours_Å": {"O102": "H118 0.98, Cu94 1.84, Cu86 1.85", "H118": "O102 0.98", "Ru121": "8 C at 2.12 to 2.21", "C122": "H130 1.08, H129 1.09, C123 1.42, Ru121 2.17", "C123": "C122 1.42, C125 1.43, C124 1.50, Ru121 2.15", "C125": "H134 1.09, C123 1.43, C126 1.45, Ru121 2.20", "C126": "C128 1.36, C125 1.45, C127 1.51", "C128": "H138 1.08, H139 1.09, C126 1.36"}, "bader_charges_e": {"O102": -1.17, "H118": 0.57, "Ru121": 0.8, "C122": -0.17, "C123": -0.06, "C125": -0.14, "C126": -0.04, "C128": -0.13}, "gap_eV": {"r²SCAN+rVV10": 1.15, "HSE06-D3(BJ)": 2.39}, "dipole_e_Å": 0.37}, {"state": "intermediate 1", "is": "a minimum", "energy_eV": -0.36, "lengths_Å": {"H118–C128": 2.01, "Ru121–O102": 2.2, "O102–H118": 0.99, "Ru121–C122": 2.18, "Ru121–C123": 2.14, "Ru121–C125": 2.24, "Ru121–C126": 3.1, "Ru121–C128": 3.73}}, {"state": "saddle 2", "is": "a saddle", "energy_eV": -0.11, "lengths_Å": {"H118–C128": 1.38, "Ru121–O102": 2.14, "O102–H118": 1.23, "Ru121–C122": 2.18, "Ru121–C123": 2.16, "Ru121–C125": 2.31, "Ru121–C126": 2.93, "Ru121–C128": 3.43}, "angles_deg": {"O102–H118–C128": 160, "Ru121–C128–H118": 47, "H118–O102–Ru121": 102, "C122–Ru121–O102": 83, "C123–Ru121–O102": 106, "C125–Ru121–O102": 96, "C126–Ru121–O102": 70, "C128–Ru121–O102": 49}, "imaginary_wavenumber_per_cm": 1091, "bonded_neighbours_Å": {"O102": "H118 1.23, Cu94 1.86, Cu86 1.86, Ru121 2.14", "H118": "O102 1.23, C128 1.38", "Ru121": "8 C at 2.12 to 2.31, O102 2.14", "C122": "H130 1.08, H129 1.09, C123 1.42, Ru121 2.18", "C123": "C122 1.42, C125 1.44, C124 1.51, Ru121 2.16", "C125": "H134 1.09, C126 1.41, C123 1.44, Ru121 2.31", "C126": "C128 1.40, C125 1.41, C127 1.51", "C128": "H138 1.08, H139 1.09, H118 1.38, C126 1.40"}, "bader_charges_e": {"O102": -1.09, "H118": 0.41, "Ru121": 0.91, "C122": -0.16, "C123": -0.07, "C125": -0.13, "C126": -0.01, "C128": -0.2}, "gap_eV": {"r²SCAN+rVV10": 1.13, "HSE06-D3(BJ)": 2.36}, "dipole_e_Å": 0.45}, {"state": "the path's end", "is": "a minimum", "energy_eV": -0.56, "lengths_Å": {"H118–C128": 1.1, "Ru121–O102": 2.1, "O102–H118": 2.03, "Ru121–C122": 2.19, "Ru121–C123": 2.18, "Ru121–C125": 2.33, "Ru121–C126": 2.75, "Ru121–C128": 3.39}, "bonded_neighbours_Å": {"O102": "Cu94 1.82, Cu86 1.83, Ru121 2.10", "H118": "C128 1.10", "Ru121": "8 C at 2.10 to 2.33, O102 2.10", "C122": "H130 1.08, H129 1.09, C123 1.41, Ru121 2.19", "C123": "C122 1.41, C125 1.44, C124 1.50, Ru121 2.18", "C125": "H134 1.09, C126 1.38, C123 1.44, Ru121 2.33", "C126": "C125 1.38, C128 1.48, C127 1.50", "C128": "H138 1.09, H139 1.09, H118 1.10, C126 1.48"}, "bader_charges_e": {"O102": -1.07, "H118": 0.08, "Ru121": 0.96, "C122": -0.14, "C123": -0.08, "C125": -0.1, "C126": -0.03, "C128": -0.01}, "gap_eV": {"r²SCAN+rVV10": 1.11, "HSE06-D3(BJ)": 2.31}, "dipole_e_Å": 0.7}, {"state": "the surface after the step", "is": "a minimum", "lengths_Å": {"Ru121–O102": 2.01}, "bonded_neighbours_Å": {"O102": "Cu94 1.81, Cu86 1.82, Ru121 2.01", "Ru121": "O102 2.01, O99 2.38, C141 2.08, C140 2.09, C143 2.13, C144 2.14, C146 2.16"}, "bader_charges_e": {"O102": -1.09, "Ru121": 0.84}, "gap_eV": {"r²SCAN+rVV10": 1.13, "HSE06-D3(BJ)": 2.36}, "band_edges_from_the_vacuum_eV": {"r²SCAN+rVV10": {"highest_filled": -4.03, "lowest_empty": -2.9}, "HSE06-D3(BJ)": {"highest_filled": -4.71, "lowest_empty": -2.35}}, "dipole_e_Å": 0.11, "other_bonds_since_the_reactants": "O99–Ru121 formed"}, {"state": "the leaving gas", "is": "a molecule of C₇H₁₂", "lengths_Å": {"H118–C128": 1.09}, "bonded_neighbours_Å": {"H118": "C128 1.09", "C122": "H130 1.08, H129 1.08, C123 1.34", "C123": "C122 1.34, C125 1.46, C124 1.50", "C125": "H134 1.09, C126 1.34, C123 1.46", "C126": "C125 1.34, C128 1.50, C127 1.50", "C128": "H138 1.09, H118 1.09, H139 1.10, C126 1.50"}, "bader_charges_e": {"H118": -0.01, "C122": -0.05, "C123": -0.01, "C125": -0.04, "C126": -0.01, "C128": 0.03}, "homo_lumo_gap_eV": {"r²SCAN+rVV10": 4.31, "HSE06-D3(BJ)": 5.12}}, {"state": "the settled product", "bonded_neighbours_Å": {"O102": "Cu86 1.79, Cu94 1.80, Ru121 2.01", "Ru121": "O102 2.01, C144 2.09, C146 2.09, C143 2.14, C140 2.16, C141 2.17, Cu91 2.72, Cu81 2.80"}, "bader_charges_e": {"O102": -1.08, "Ru121": 0.72}, "gap_eV": {"r²SCAN+rVV10": 1.12, "HSE06-D3(BJ)": 2.32}, "dipole_e_Å": 0.12}], "vibrations_at_its_top": {"method": "r²SCAN+rVV10, harmonic, with imaginary wavenumbers written as negative", "moving_atoms": "C14H23ORu", "zero_point_energy_less_the_reactants_eV": -0.04, "wavenumbers_per_cm": [3471, 3249, 3191, 3170, 3149, 3112, 3111, 3109, 3109, 3106, 3105, 3103, 3102, 3082, 3081, 3078, 3075, 3072, 3070, 3014, 3012, 3009, 3006, 1589, 1519, 1506, 1499, 1497, 1493, 1486, 1485, 1479, 1476, 1472, 1471, 1466, 1454, 1425, 1410, 1395, 1393, 1388, 1386, 1382, 1377, 1286, 1283, 1226, 1208, 1080, 1066, 1053, 1045, 1041, 1040, 1033, 1013, 1004, 1000, 985, 984, 936, 915, 896, 891, 882, 877, 872, 869, 859, 851, 815, 810, 736, 730, 702, 655, 604, 595, 583, 552, 532, 522, 502, 467, 463, 442, 433, 430, 414, 379, 363, 353, 342, 312, 304, 257, 244, 241, 235, 216, 208, 200, 189, 187, 178, 137, 121, 111, 104, 68, 58, 43, 34, 22, 20, -60]}, "positions_Å": {"saddle 1": "Cu86 0.30 10.32 13.87; Cu94 0.25 7.48 13.88; O102 0.47 8.89 15.04; H118 1.34 8.86 15.49; Ru121 -0.31 9.59 17.76; C122 -0.20 7.55 18.48; C123 0.36 8.43 19.44; C124 -0.25 8.54 20.81; C125 1.41 9.34 19.11; C126 2.37 9.32 18.02; C127 3.25 10.54 17.97; C128 2.57 8.34 17.09; H129 -1.09 7.00 18.77; H130 0.42 7.02 17.76; H131 0.26 7.87 21.50; H132 -0.18 9.55 21.22; H133 -1.31 8.25 20.80; H134 1.61 10.10 19.85; H135 2.67 11.45 17.80; H136 4.00 10.44 17.18; H137 3.78 10.66 18.92; H138 2.09 7.38 17.10; H139 3.37 8.48 16.36; C140 -2.03 9.45 16.40; C141 -2.45 9.75 17.72; C142 -3.41 8.82 18.41; C143 -1.88 10.80 18.51; C144 -0.78 11.66 18.15; C145 -0.16 12.49 19.24; C146 -0.21 11.60 16.86; H147 -2.34 8.48 16.01; H148 -1.85 10.18 15.62; H149 -3.38 7.82 17.96; H150 -4.43 9.20 18.28; H151 -3.22 8.74 19.48; H152 -2.20 10.84 19.55; H153 0.91 12.61 19.07; H154 -0.32 12.06 20.23; H155 -0.61 13.49 19.24; H156 -0.81 11.61 15.96; H157 0.75 12.09 16.73", "the surface after the step": "Cu86 0.09 10.52 13.59; Cu94 0.28 7.70 13.87; O99 2.43 11.73 15.16; O102 0.76 9.24 14.69; Ru121 0.59 10.60 16.15; C140 -1.13 9.68 16.91; C141 0.01 9.34 17.71; C142 0.49 7.92 17.79; C143 0.86 10.36 18.25; C144 0.82 11.76 17.93; C145 2.05 12.58 18.24; C146 -0.24 12.30 17.17; H147 -1.52 8.87 16.31; H148 -1.89 10.37 17.26; H149 0.27 7.40 16.85; H150 -0.04 7.39 18.59; H151 1.56 7.85 17.98; H152 1.79 10.01 18.71; H153 2.19 13.35 17.48; H154 2.95 11.97 18.29; H155 1.94 13.09 19.20; H156 -1.28 12.14 17.45; H157 -0.07 13.30 16.78"}, "notes_on_the_results": {"doubts": ["At saddle 1 none of the step's own bonds is clearly forming or breaking: each is either well beyond a bond's length or little changed by the unstable mode, in which H139 moves most. So it's either a very loose saddle or that of another motion on the way, such as a group's turning. Values that rest on it are this path's, and a better path may lie lower."]}}, {"sort": "scission of one of its C–H bonds", "equation": "Ru(dmpd)₂ → C₁₄H₂₁Ru* + H*, by C–H scission", "reacting_bonds": {"where_the_path's_search_began": "at a C bonded to one C, two H and one Ru, with the molecule's H brought to an OH bonded to two Cu, and its C to a Cu atom bonded to two O, across the bond between those", "bonds_to_form": ["H139–O97", "C128–Cu81"], "bonds_to_break": ["C128–H139"], "bonds_free_to_break_or_stay": ["O97–Cu81"]}, "outcome": "One saddle was found on the path.", "values": [{"quantity": "barrier, from the bound molecule to the highest saddle", "eV": {"r²SCAN+rVV10": 1.44, "HSE06-D3(BJ)": 1.57, "optB88-vdW": 1.52, "rev-vdW-DF2": 1.43}, "agreement": "The slab's 4 methods with dispersion span 0.14 eV, or 10% of r²SCAN+rVV10's value."}, {"quantity": "energy of the highest saddle, from the reactants apart", "eV": {"r²SCAN+rVV10": 0.42, "HSE06-D3(BJ)": 0.45, "optB88-vdW": 0.51, "rev-vdW-DF2": 0.68}, "agreement": "The slab's 4 methods with dispersion agree on the sign, and span 0.26 eV, or 62% of r²SCAN+rVV10's value."}, {"quantity": "reaction energy with all the products on the surface, from the reactants apart", "eV": {"r²SCAN+rVV10": 0.25, "HSE06-D3(BJ)": 0.26, "optB88-vdW": 0.31, "rev-vdW-DF2": 0.5}, "agreement": "The slab's 4 methods with dispersion agree on the sign, and span 0.25 eV, or 100% of r²SCAN+rVV10's value."}], "states": [{"state": "the saddle", "is": "a saddle", "energy_eV": 0.42, "lengths_Å": {"H139–O97": 1.25, "C128–Cu81": 1.91, "C128–H139": 1.42, "O97–Cu81": 2.85}, "angles_deg": {"C128–H139–O97": 163, "Cu81–O97–H139": 32, "H139–C128–Cu81": 68, "O97–Cu81–C128": 64}, "imaginary_wavenumber_per_cm": 1030, "bonded_neighbours_Å": {"Cu81": "O74 1.87, C128 1.91, Cu91 2.65", "O97": "H113 0.97, H139 1.25, Cu89 1.82", "C128": "H138 1.09, C126 1.44, Cu81 1.91, Ru121 2.31", "H139": "O97 1.25"}, "bader_charges_e": {"Cu81": 0.53, "O97": -1.16, "C128": -0.48, "H139": 0.43, "sum over the atoms from the gas": 0.12}, "gap_eV": {"r²SCAN+rVV10": 1.16, "HSE06-D3(BJ)": 2.4}, "dipole_e_Å": 0.58}, {"state": "the path's end", "is": "a minimum", "energy_eV": 0.25, "lengths_Å": {"H139–O97": 1.02, "C128–Cu81": 1.87, "C128–H139": 1.97, "O97–Cu81": 2.96}, "bonded_neighbours_Å": {"Cu81": "O74 1.87, C128 1.87, Cu91 2.60, Cu94 2.82", "O97": "H113 0.97, H139 1.02, Cu89 1.87", "C128": "H138 1.09, C126 1.43, Cu81 1.87, Ru121 2.30", "H139": "O97 1.02"}, "bader_charges_e": {"Cu81": 0.44, "O97": -1.19, "C128": -0.43, "H139": 0.57, "sum over the atoms from the gas": 0.18}, "gap_eV": {"r²SCAN+rVV10": 1.15, "HSE06-D3(BJ)": 2.39}, "dipole_e_Å": 0.38, "other_bonds_since_the_reactants": "Cu81–Cu91 formed"}]}], "other_sorts_that_were_searched": [{"sort": "scission of its Ru–dmpd bond", "equation": "Ru(dmpd)₂ → Ru(dmpd)* + dmpd*", "outcome": "The potential ranked it behind those above, so DFT didn't follow it."}], "rates": {"about": "Rates are by transition-state theory, from each named method's energies on r²SCAN+rVV10's structures, with a value for each temperature. The spread is the range of the methods' logarithms. rev-vdW-DF2 and optB88-vdW are close kin, so their agreement shows little. Gases are ideal, with their translation, rigid rotation, symmetry number and spin. Calculated vibrations are r²SCAN+rVV10's harmonic ones, of the whole molecule and of the surface's light atoms that it engages. A small imaginary one counts as real, and any under 50 cm⁻¹ is raised to that. Estimated vibrations come from a rule of ours, which turns a gas's rigid motions into soft vibrations and is fitted to calculated ones, so their prefactors are only typical ones. On 919 calculated states, most of them outside that fit, it misses the free energy's thermal part by 12% on average (about 13-fold in a rate at 280 °C), and by far more with bulky ligands, so it's shifted to match a like calculated state where there is one. Every site is taken to cover 0.2 nm², to match the calculated one, to ignore its neighbours and to trap each molecule that strikes it while it's empty. Desorption follows from that by detailed balance. “At once” marks a constant over kT/h, about 10¹³ s⁻¹, where this theory fails and no spread is given. A reaction's rate is how fast an unreacted site is converted for good, if that were its only reaction. A product can fall back until its by-product leaves, or until a further step uses it up, which is assumed to take a second. Only the time that a site spends unreacted is counted, so a rate can exceed that step's. The rate includes the wait for a molecule, so it can't exceed the collisions, and methods that all reach that limit may still differ on the barrier. Tunnelling, other conformers and a weakly bound molecule's free gliding are left out, so the spread isn't the whole error. These are single steps on an ideal face, and not rates of growth.", "celsius": [150, 250, 350, 450], "gas_pressure_Pa": 10, "log10_collisions_with_a_site_per_second": [4.2, 4.1, 4.1, 4.1], "the_whole_molecule": {"vibrations": "calculated", "entropy_of_adsorption_J_per_mol_K_at_250_C_and_1_bar": -190, "desorption": {"log10_prefactor_per_second_at_250_C": 17.8, "arrhenius_activation_energy_eV_at_250_C": {"r²SCAN+rVV10": 0.91, "rev-vdW-DF2": 0.64, "optB88-vdW": 0.9, "HSE06-D3(BJ)": 1.0}, "log10_rate_constant_per_second": {"r²SCAN+rVV10": [7.0, 9.1, 10.5, 11.5], "rev-vdW-DF2": [10.2, 11.7, 12.7, "at once"], "optB88-vdW": [7.1, 9.1, 10.5, 11.5], "HSE06-D3(BJ)": [5.9, 8.2, 9.7, 10.8], "spread": [4.3, 3.5, 3.0, null]}}, "log10_share_of_sites_taken_if_it_did_not_react": {"r²SCAN+rVV10": [-2.8, -4.9, -6.4, -7.4], "rev-vdW-DF2": [-6.0, -7.6, -8.6, -9.3], "optB88-vdW": [-2.9, -5.0, -6.4, -7.4], "HSE06-D3(BJ)": [-1.7, -4.1, -5.6, -6.7], "spread": [4.3, 3.5, 3.0, 2.6]}}, "reactions": [{"equation": "O–H* + Ru(dmpd)₂ → O–Ru(dmpd)* + Hdmpd", "vibrations": "calculated", "over_its_transition_state_from_the_bound_molecule": {"log10_prefactor_per_second_at_250_C": 13.2, "arrhenius_activation_energy_eV_at_250_C": {"r²SCAN+rVV10": 1.07, "rev-vdW-DF2": 1.11, "optB88-vdW": 1.03, "HSE06-D3(BJ)": 1.23}, "log10_rate_constant_per_second": {"r²SCAN+rVV10": [0.5, 2.9, 4.5, 5.7], "rev-vdW-DF2": [0.0, 2.5, 4.2, 5.4], "optB88-vdW": [0.9, 3.2, 4.8, 6.0], "HSE06-D3(BJ)": [-1.5, 1.3, 3.2, 4.6], "spread": [2.4, 1.9, 1.6, 1.4]}}, "log10_reverse_rate_constant_per_second": {"r²SCAN+rVV10": [5.8, 7.3, 8.2, 8.9], "rev-vdW-DF2": [6.8, 8.0, 8.9, 9.5], "optB88-vdW": [6.6, 7.9, 8.7, 9.4], "HSE06-D3(BJ)": [8.9, 9.7, 10.3, 10.7], "spread": [3.1, 2.4, 2.1, 1.8]}, "desorption_of_its_by_product": {"log10_prefactor_per_second_at_250_C": 19.4, "arrhenius_activation_energy_eV_at_250_C": {"r²SCAN+rVV10": 0.98, "rev-vdW-DF2": 0.81, "optB88-vdW": 0.95, "HSE06-D3(BJ)": 0.75}, "log10_rate_constant_per_second": {"r²SCAN+rVV10": [7.8, 10.0, 11.5, 12.6], "rev-vdW-DF2": [9.8, 11.6, 12.9, "at once"], "optB88-vdW": [8.1, 10.3, 11.8, 12.8], "HSE06-D3(BJ)": [10.5, 12.2, "at once", "at once"], "spread": [2.7, 2.2, null, null]}}, "log10_chance_that_a_colliding_molecule_reacts_before_it_leaves": {"r²SCAN+rVV10": [-6.5, -6.2, -5.9, -5.7], "rev-vdW-DF2": [-10.3, -9.2, -8.5, -7.9], "optB88-vdW": [-6.2, -5.9, -5.7, -5.5], "HSE06-D3(BJ)": [-7.4, -6.9, -6.5, -6.2], "spread": [4.1, 3.3, 2.8, 2.4]}, "log10_rate_per_site_per_second_if_it_were_the_only_reaction": {"r²SCAN+rVV10": [-2.4, -2.1, -1.8, -1.7], "rev-vdW-DF2": [-6.1, -5.1, -4.4, -3.8], "optB88-vdW": [-2.0, -1.8, -1.6, -1.4], "HSE06-D3(BJ)": [-3.2, -2.7, -2.4, -2.1], "spread": [4.1, 3.3, 2.8, 2.4]}}, {"equation": "Ru(dmpd)₂ → C₁₄H₂₁Ru* + H*, by C–H scission", "note": "By r²SCAN+rVV10 at 150 °C its product mostly falls back, so its rate rests on the assumed further step, and would be higher if that is quicker.", "vibrations": "calculated and estimated", "over_its_transition_state_from_the_bound_molecule": {"log10_prefactor_per_second_at_250_C": 13.2, "log10_rate_constant_per_second": {"r²SCAN+rVV10": [-2.8, 0.2, 2.3, 3.8], "rev-vdW-DF2": [-2.8, 0.3, 2.3, 3.8], "optB88-vdW": [-3.8, -0.6, 1.6, 3.2], "HSE06-D3(BJ)": [-4.4, -1.0, 1.2, 2.9], "spread": [1.6, 1.3, 1.1, 0.9]}}, "log10_rate_per_site_per_second_if_it_were_the_only_reaction": {"rev-vdW-DF2": [-19.8, -18.7, -17.9, -17.3], "optB88-vdW": [-17.6, -16.4, -16.1], "HSE06-D3(BJ)": [-17.0, -16.4, -16.0, -15.7]}}]}, "run_times": ["placing of the adsorbate's starts, by geometry alone: 9 s on 4 vCPUs (Intel Xeon).", "relaxations with a learned potential, and not DFT, 2 runs (157 atoms): 2 to 59 s each on one shared H100.", "anneals by molecular dynamics, and relaxations with a learned potential, and not DFT, 3 runs (138 to 157 atoms): 44 to 57 s each on one shared H100.", "search for poses with the learned potential PET-MAD-S 1.6.0 and D3 (157 atoms): 1,540 s on 16 vCPUs (AMD EPYC).", "r²SCAN+rVV10 relaxation, with the learned potential PET-MAD choosing the steps, 14 runs (120 to 157 atoms): 53 to 957 s each on 16 vCPUs (AMD EPYC, Intel Xeon).", "r²SCAN+rVV10 single point, with a search for lower electronic states, 17 runs (120 to 157 atoms): 114 to 1,228 s each on 16 vCPUs (AMD EPYC, Intel Xeon).", "r²SCAN+rVV10 relaxation of a molecule in the DFT code, with the learned potential PET-MAD choosing the steps (37 atoms): 74 s on 16 vCPUs (AMD EPYC).", "r²SCAN+rVV10 single point of a molecule in the DFT code, with a search for lower electronic states (37 atoms): 79 s on 16 vCPUs (AMD EPYC).", "search for the step's paths with the learned potential PET-MAD and D3(BJ), 3 runs (157 atoms): 5,308 to 9,449 s each on 32 vCPUs (AMD EPYC).", "first guesses at the step's saddles with the learned potential PET-MAD and D3(BJ), 3 runs (157 atoms): 498 to 599 s each on 16 vCPUs (AMD EPYC).", "searches for saddles and their ends with a learned potential, and not DFT, 9 runs (157 atoms): 10 to 642 s each on one shared H100.", "turning groups about their bonds, with no energies, 3 runs: 2 to 4 s each on 4 vCPUs (AMD EPYC, Intel Xeon).", "checks of the proposed structures with the learned potential PET-MAD and D3(BJ), 3 runs (157 atoms): 193 to 424 s each on 8 vCPUs (Intel Xeon).", "r²SCAN+rVV10 search for saddles and their ends in the DFT code, with the learned potential PET-MAD choosing the steps, 2 runs (157 atoms): 2,513 to 2,840 s each on 32 vCPUs (Intel Xeon).", "r²SCAN+rVV10 search for saddles and their ends in the DFT code, with the learned potential PET-MAD choosing the steps, 2 runs (157 atoms): 5,328 to 5,817 s each on 16 vCPUs (Intel Xeon).", "r²SCAN+rVV10 relaxation of a molecule in the DFT code, with the learned potential PET-MAD choosing the steps (19 atoms): 53 s on 8 vCPUs (Intel Xeon).", "r²SCAN+rVV10 single point of a molecule in the DFT code, with a search for lower electronic states (19 atoms): 50 s on 8 vCPUs (AMD EPYC).", "rev-vdW-DF2 single point of a molecule in the DFT code, with a search for lower electronic states (37 atoms): 30 s on 16 vCPUs (AMD EPYC).", "optB88-vdW single point of a molecule in the DFT code, with a search for lower electronic states (37 atoms): 22 s on 16 vCPUs (AMD EPYC).", "HSE06-D3(BJ) single point of a molecule in the DFT code, with a search for lower electronic states (37 atoms): 9 s on one H200.", "rev-vdW-DF2 single point of a molecule in the DFT code, with a search for lower electronic states (19 atoms): 29 s on 8 vCPUs (AMD EPYC).", "optB88-vdW single point of a molecule in the DFT code, with a search for lower electronic states (19 atoms): 30 s on 8 vCPUs (AMD EPYC).", "HSE06-D3(BJ) single point of a molecule in the DFT code, with a search for lower electronic states (19 atoms): 40 s on 8 vCPUs (AMD EPYC).", "rev-vdW-DF2 single point, with a search for lower electronic states, 3 runs (120 to 157 atoms): 57 to 145 s each on 16 vCPUs (AMD EPYC, Intel Xeon).", "optB88-vdW single point, with a search for lower electronic states, 3 runs (120 to 157 atoms): 74 to 103 s each on 16 vCPUs (AMD EPYC).", "HSE06-D3(BJ) single point, with a search for lower electronic states (120 atoms): 23 s on one H200.", "rev-vdW-DF2 single points on 5 structures in the DFT code, with a search for lower electronic states (157 atoms): 767 s on 16 vCPUs (Intel Xeon).", "optB88-vdW single points on 5 structures in the DFT code, with a search for lower electronic states (157 atoms): 626 s on 16 vCPUs (AMD EPYC).", "HSE06-D3(BJ) single points on 5 structures in the DFT code, with a search for lower electronic states (157 atoms): 4,867 s on 16 vCPUs (AMD EPYC).", "rev-vdW-DF2 single points on 3 structures in the DFT code, with a search for lower electronic states (157 atoms): 317 s on 16 vCPUs (AMD EPYC).", "optB88-vdW single points on 3 structures in the DFT code, with a search for lower electronic states (157 atoms): 421 s on 16 vCPUs (Intel Xeon).", "HSE06-D3(BJ) single points on 3 structures in the DFT code, with a search for lower electronic states (157 atoms): 2,660 s on 16 vCPUs (AMD EPYC).", "r²SCAN+rVV10 force constants by finite differences in the DFT code, 21 runs (37 to 157 atoms): 302 to 2,648 s each on 16 vCPUs (AMD EPYC, Intel Xeon).", "HSE06-D3(BJ) single point, with a search for lower electronic states, 2 runs (138 to 157 atoms): 773 to 800 s each on 16 vCPUs (AMD EPYC).", "r²SCAN+rVV10 force constants by finite differences in the DFT code (19 atoms): 1,361 s on 8 vCPUs (Intel Xeon)."]}